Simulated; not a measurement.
{"formula": "SrGa2Sn2", "space_group": "I4/mmm", "property": "optical response and colour of a metal", "method": {"name": "r²SCAN", "program": "dft", "known_error": "In our tests on 21 metals, its reflectance near 633 nm missed the measured one by 4 percentage points in the median, but by 19 to 28 in copper, TiN and AuAl₂, and in an earlier test by 38 in VN."}, "notes": ["The spectrum is that of independent particles, without local fields or spin–orbit coupling. The free electrons' damping isn't calculated, but taken as 0.1 eV. The transitions between bands are smeared by 0.1 eV, and their lifetimes, which would smooth peaks and dips, are left out.", "A reflectance is a flat surface's at normal incidence, and the colour is that of its mirror reflection in daylight. They and ε are means over polarisations. The film is free-standing and has that mean ε, and the sunlight is AM1.5G. The sphere is far smaller than the wavelength, and a value for a range is a mean over photon energy.", "The lowest plasmon is taken as the first energy at which ε₁ rises through zero with an ε₂ under 2, or under 5 if that zero is sharp. The strongest peak of energy loss can lie far higher. Over 8 eV ε₁ often grazes zero, so the plasmon can be many eV wide, and another zero could have counted. Its energy hasn't been tested against measurement.", "The remaining notes are on the crystal's structure and ground state.", "r²SCAN puts grey tin, the reference for Sn, about 0.1 eV per atom too far below white tin, the metal (against the real difference in Mehl et al., arXiv:2010.07168). So a metal's formation energy can be about 0.1 eV too high for each Sn atom, as our fit to measured intermetallics also finds, with a wide scatter. That changes its energy above the hull only where elemental Sn is a competing phase."], "values": {"unscreened_plasma_energy_of_free_electrons_eV": 6.63, "least_unscreened_plasma_energy_over_polarisations_eV": 2.52, "polarisation_of_plasmon_and_onset": "across c", "lowest_plasmon_eV": 12.51, "interband_onset_eV": null, "reflectance_percent": {"450 nm": 65, "550 nm": 62, "633 nm": 60, "650 nm": 59}, "permittivity_at_633_nm": {"ε1": 6.4, "ε2": 30}, "interband_ε2": {"0.5 eV": 30, "0.75 eV": 13, "1 eV": 8.7, "1.25 eV": 7.1, "1.5 eV": 8.3, "2 eV": 30, "3 eV": 19, "5 eV": 4.3}, "colour_CIELAB": {"L*": 83, "a*": 1, "b*": -2, "C*": 2}, "sunlight_absorbed_by_an_opaque_piece_percent": 35, "daylight_through_a_10_nm_film_percent": 16, "width_of_hyperbolic_range_eV": 0.65, "absorption_of_a_small_sphere_in_water_um2_per_um3": {"400 to 700 nm": 9.9, "700 to 1350 nm": 4.2}, "mean_interband_ε2_from_800_to_2500_nm": 11}, "structure": {"cell": {"a": 5.026, "c": 10.267}, "sites": [["Sr", "2a", 0, 0, 0], ["Ga", "4e", 0, 0, 0.3787], ["Sn", "4d", 0, 0.5, 0.25]], "relaxed_in": "r²SCAN", "starting_structure": "a calculated one from the Alexandria database"}, "ground_state": {"method": "r²SCAN", "program": "dft", "energy_above_hull_meV_per_atom": 83, "magnetic_order": "none"}, "notes_on_the_results": {"notes": ["The free electrons' plasma energy is 6.63 eV (7.9 across c and 2.5 along c). The plasmon is given for light polarised across c, where the crystal conducts best. That polarisation's ε₁ first rises through zero at 1.68 eV, but with an ε₂ of 17 that is too damped to count as a plasmon. The lowest zero that is sharp, or has little loss, is the plasmon at 12.51 eV.", "Up to 8 eV, the mean ε₂ of the transitions between bands has a local peak of 30 at 2.0 eV. For light polarised across c, the ε₂ of the transitions between bands is already over 1 at 0.3 eV, the lowest energy that is looked at, so no onset is given. A clear window, in which it stays under 1 just above the plasmon, is looked for only where the plasmon lies under 5 eV.", "At 633 nm, by axis, ε is −3.9 + 29i across c and 27 + 32i along c. Depending on the polarisation, it reflects 62% across c and 57% along c, a contrast of 5 points.", "Between 0.5 and 5 eV, a small sphere of it in water absorbs with its most prominent peak at 1.56 eV, where its cross-section for each volume is 9.0 μm² per μm³ and ε is −5.5 + 13i for the polarisation that absorbs most. By 5 eV that cross-section has risen further, to 89. The sphere's plasmon needs ε₁ near −3.5 and a small ε₂.", "From 0.82 eV to 1.47 eV the crystal is hyperbolic: ε₁ is negative for one polarisation and positive for another, and in both larger in size than ε₂. The loss matters least at 1.12 eV, where ε is −39 + 14i across c and 16 + 5.3i along c. Its lower end is set by the positive ε₁, and just beyond it ε is 8.9 + 8.9i along c. Its upper end is set by the negative ε₁, and just beyond it ε is −11 + 11i across c."]}, "run_times": {"this_property": ["r²SCAN single point with independent-particle optics (5 atoms, 432 k-points, 76 bands, k·p interpolation between the k-points): 51 s on 4 vCPUs (AMD EPYC)."]}}